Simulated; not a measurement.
{"formula": "Y6AlS5", "space_group": "C2/m", "property": "relaxed structure and formation energy", "method": {"name": "r²SCAN", "program": "dft", "known_error": "On compounds other than oxides and halides in our tests, it missed measured formation enthalpies by 0.06 eV per atom and volumes by 1.6% on average. Its competing phases and elements may have used any of our builds. Put on one zero, their energies agreed within 0.13 meV per atom in nine of ten, but about one magnetic run in fifty ended in another state."}, "notes": ["A learned potential took the relaxation's first steps, and DFT finished it. No distortion of lower symmetry was looked for, except any that an order of spins or orbitals brings, so the crystal may be unstable against one.", "The hull is built from a list of measured and predicted phases of these elements, in the same method. Most of those were relaxed by a learned potential and then loosely by DFT, which in a few left the potential's cell as it was.", "In our tests the cohesive energies of 22 transition metals missed by 0.4 eV per atom on average, and a compound carries its elements' errors in proportion.", "The states at the Fermi level are averaged over about 0.1 eV.", "A label such as Y1 counts that element's sites, in the structure's order.", "The formation energy is relative to hcp Y (ferromagnetic in r²SCAN, unlike the real metal; the moments lower that metal by about 40 meV per Y atom), fcc Al and orthorhombic S₈.", "Our list of phases has no other structure of this formula, so none was compared."], "structure": {"cell": {"a": 6.904, "b": 11.919, "c": 6.877, "beta": 109.45}, "sites": [["Y", "4i", 0.2518, 0, 0.75], ["Y", "8j", 0.2489, 0.3325, 0.7492], ["Al", "2a", 0, 0, 0], ["S", "2d", 0, 0.5, 0.5], ["S", "4g", 0, 0.3335, 0], ["S", "4h", 0, 0.167, 0.5]], "relaxed_in": "r²SCAN", "before_relaxation": {"source": "a calculated one from the Alexandria database", "space_group": "C2/m", "cell": {"a": 6.919, "b": 11.921, "c": 6.884, "beta": 109.37}, "sites": [["Y", "4i", 0.2533, 0, 0.7492], ["Y", "8j", 0.2479, 0.3315, 0.7482], ["Al", "2a", 0, 0, 0], ["S", "2d", 0, 0.5, 0.5], ["S", "4g", 0, 0.3334, 0], ["S", "4h", 0, 0.1666, 0.5]]}}, "values": {"formation_energy_eV_per_atom": -1.937, "energy_above_hull_meV_per_atom": 34, "cohesive_energy_eV_per_atom": 5.53, "band_gap_eV": 0.0, "states_at_fermi_level_per_eV_per_atom": 0.34, "unenhanced_sommerfeld_coefficient_mJ_per_K2_per_mol_of_atoms": 0.81, "density_g_per_cm3": 4.49, "volume_Å3_per_atom": 22.24, "magnetic_order": "none", "dimensions_of_bonding": 3, "is_polar": false, "nearest_neighbours_Å": {"Y–S": 2.8, "Y–Al": 2.82}, "neighbours": {"Y1": "5 S (3 at 2.80 and 2 at 2.82 Å) and 1 Al at 2.82 Å", "Y2": "5 S (1 at 2.80 and 4 at 2.81 Å) and 1 Al at 2.82 Å", "Al": "6 Y at 2.82 Å [octahedron]", "S1": "6 Y (2 at 2.80 and 4 at 2.81 Å)", "S2": "6 Y (2 at 2.80 and 4 at 2.81 Å)", "S3": "6 Y (2 at 2.80, 2 at 2.81 and 2 at 2.82 Å)"}, "shortest_distances_of_other_pairs_Å": {"Y–Y": 3.96}, "lowest_mixture_of_other_formulas": [{"formula": "YS", "space_group": "Fm-3m", "share_of_atoms": 0.611, "formation_energy_eV_per_atom": -2.264, "structure_is_from": "the Materials Project"}, {"formula": "Y6AlS4", "space_group": "Cmcm", "share_of_atoms": 0.306, "formation_energy_eV_per_atom": -1.766, "structure_is_from": "Alexandria"}, {"formula": "YAl2", "space_group": "Fd-3m", "share_of_atoms": 0.083, "formation_energy_eV_per_atom": -0.581, "structure_is_from": "the Materials Project"}], "energy_above_that_mixture_meV_per_atom": 34}, "notes_on_the_results": {"notes": ["Through its 5 S, each Y shares edges with 8 Y, and corners with 9 Y (Y–S–Y 90 to 180°). That count leaves out Al.", "The relaxed crystal is itself among the listed phases, one from Alexandria.", "No lower state came from starting with parallel spins."]}, "run_times": {"relaxation_and_ground_state": ["The learned potential PET-MAD, first guess at the structure, which DFT may not use (12 atoms): 14 s on 4 vCPUs (Intel Xeon).", "r²SCAN single point, 2 runs (12 atoms): 12 s (5×5×5 k-mesh, light settings) and 15 s (32 k-points, spin-polarised) on 4 vCPUs (AMD EPYC).", "r²SCAN single point, 3 runs (12 atoms): from 6 s (5×5×5 k-mesh, spin-polarised, light settings) to 9 s (7×7×7 k-mesh) on 16 vCPUs (AMD EPYC), summing to 22 s.", "r²SCAN relaxation (12 atoms, 135 k-points, 5 steps): 10 s on 16 vCPUs (AMD EPYC).", "r²SCAN single point with band energies (12 atoms, 192 k-points, bands at 272 k-points): 13 s on 16 vCPUs (AMD EPYC).", "Together these used 15 vCPU-minutes."]}}